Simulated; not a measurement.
{"property": "adsorption energy", "adsorbate": "B2H6", "adsorbate_name": "diborane", "adsorbate_formula": "H6B2", "surface": "Ru(0001), with a full layer of H in fcc hollows", "series": ["Adsorption of B2H6 on Ru(0001), changing how the surface is ended"], "definition": "The energy of the slab with one adsorbate, less those of the relaxed clean slab and the free adsorbate, so that a negative one means binding. It has no zero-point, thermal or spin–orbit term.", "method": "Plane-wave PAW DFT, with a dipole correction and Gaussian smearing of 0.2 eV, extrapolated to none. r²SCAN+rVV10 relaxed the slabs at a cutoff of 570 eV with a shifted 2×2 mesh, and their energies are single points with a shifted 3×3 mesh. rev-vdW-DF2 and vdW-DF2 each relaxed the lowest structure and its references again, with no search of its own (so a looser form may be lower in it) and with the slab scaled to its own lattice, at 510 eV (570 for vdW-DF2). The free adsorbate is in a box, at Γ with 0.01 eV of smearing. The DFT code's cutoffs are the middle of a smooth edge, and its single points have its search for lower electronic states. The slab's runs have no spin.", "slab": "The slab was cut from the bulk crystal, with 4 atomic layers. The lowest 2 are held at the bulk's places. Its cell has 64 Ru and 16 H, and one adsorbate on one side, which is 0.99 per nm².", "search": "The learned potential PET-MAD with D3 and another learned potential proposed poses from 240 starts and 48 further moves. DFT took a few steps in 10 trials, and went on to relax 4. The search was for the whole molecule, and didn't look for its reactions, whose products may lie much lower. Starts were put in contact, so a barrier may lie between the gas and a structure here.", "known_errors": "This sort of face wasn't checked against measurements. On others r²SCAN+rVV10 mostly bound small adsorbates too strongly, with mean errors of 23% for atoms, radicals and CO on bare metals, 31% for other molecules there and 41% on bare conducting compounds. Against the RPA on its own structures, on Cu, Ru, Mo and TiN, r²SCAN+rVV10 bound molecules more strongly by 0.42 eV on average (44%, in 38 cases), and atoms and radicals by 0.45 eV (12%, in 17). rev-vdW-DF2 did so by 21% and 13%. In 70 random cases, two searches that were at least as thorough as this one differed by over 0.05 eV in five (by up to 1.2 eV, or about 50%), and in a sixth only one of them found a minimum with the molecule whole. So a lower structure is missed in a few per cent or more. In 25 cases, 1.3 to 2 times the area moved the energy by 0.02 eV on average (1%), and 0.19 at most. On ten metallic faces two more held layers moved CO's and O's energies by 0.06 eV on average (2%), and by 0.13 at most.", "adsorption_energy_eV": {"r²SCAN+rVV10": -0.25, "rev-vdW-DF2": -0.23, "vdW-DF2": -0.22}, "agreement": "The 3 functionals agree on the sign. They span 0.03 eV, or 12% of r²SCAN+rVV10's value.", "in_r²SCAN+rVV10": {"geometry": {"about": "A bond here is a distance within 0.4 Å of the sum of two covalent radii, or 0.3 Å with H.", "binding": "No atom of it is within bonding distance of the surface, and it has no ordinary hydrogen bond.", "pair_that_comes_nearest_to_a_bond_ang": {"adsorbate H to surface Ru": 3.21}, "height_of_its_lowest_B_over_the_outermost_Ru_ang": 3.97, "its_most_changed_bonds_free_and_adsorbed_ang": {"B–H": [[1.313, 1.317], [1.313, 1.317], [1.188, 1.19], [1.188, 1.19]]}, "largest_move_in_the_slab_but_for_H_ang": {"Ru": 0.01}, "shortest_distance_to_its_periodic_images_ang": 7.74}, "parts_of_the_energy_eV": {"straining_the_slab": 0.0, "straining_the_adsorbate": 0.0, "joining_the_two_in_those_shapes": -0.25}, "rVV10's_term_within_the_whole_eV": -0.19, "bader_charges_e": {"net_on_the_adsorbate's_atoms": -0.02}, "dipole_of_the_free_adsorbate_debye": 0.0, "work_function_clean_and_covered_eV": [5.08, 5.07], "d_band_centre_of_the_clean_site_from_the_fermi_level_eV": {"Ru": -1.82}, "structure": {"about": "In Å, from the slab's nearest atom, with z along the outward normal.", "cell_ang": [[10.788, 0.0, 0.0], [-5.394, 9.343, 0.0], [0.0, 0.0, 28.0]], "adsorbate": ["B 0.65 2.19 2.95", "H 0.06 3.19 2.72", "H 0.04 1.53 3.91", "H 1.82 2.20 3.17", "B -0.22 0.67 2.95", "H 0.36 -0.34 3.17", "H 0.41 1.32 2.00", "H -1.39 0.69 2.71"], "nearest_atoms_of_the_slab": ["H 0.00 0.00 0.00", "H 1.35 2.34 0.00", "H -1.35 2.34 0.01", "H -2.70 0.00 0.01", "H 0.00 4.68 0.01", "Ru 1.35 0.78 -1.03", "H 2.69 0.01 0.01", "Ru -1.35 0.78 -1.03", "Ru 0.00 3.12 -1.03", "H 1.35 -2.33 0.01", "H 4.04 2.34 0.01"]}}, "as_the_other_functionals_relaxed_it": {"rev-vdW-DF2": {"lattice_longer_by_percent": 0.5, "distance_from_its_H_to_Ru_ang": 3.31}, "vdW-DF2": {"lattice_longer_by_percent": 3.6, "distance_from_its_H_to_Ru_ang": 3.36}}, "orbital_levels_from_the_vacuum_eV": {"about": "An empty level within 1.2 eV of the vacuum is left out.", "r²SCAN+rVV10": {"free_adsorbate": {"highest_filled": -8.14, "lowest_empty": -1.6}}}, "runs_below": "They are those on the slab with its adsorbate, and any that ran out of memory. The references' had like inputs, and are left out with their warnings. The first steps were stopped after six on purpose, which the DFT code can call a failure.", "run_times": ["relaxations with a learned potential, and not DFT (88 atoms): 17 s on one shared H100.", "search for poses with the learned potential PET-MAD-S 1.6.0 and D3 (88 atoms): 1,000 s on 16 vCPUs (AMD EPYC).", "r²SCAN+rVV10 first steps from several poses in the DFT code, 3 runs (88 atoms): 664 to 936 s each on 8 vCPUs (AMD EPYC).", "r²SCAN+rVV10 relaxation, 3 runs (88 atoms): 109 to 115 s each on 8 vCPUs (AMD EPYC).", "r²SCAN+rVV10 single point, 5 runs (88 atoms): 432 to 642 s each on 8 vCPUs (AMD EPYC).", "rev-vdW-DF2 relaxation (88 atoms): 505 s on 8 vCPUs (AMD EPYC).", "rev-vdW-DF2 single point (88 atoms): 184 s on 8 vCPUs (AMD EPYC).", "vdW-DF2 relaxation (88 atoms): 518 s on 8 vCPUs (AMD EPYC).", "vdW-DF2 single point (88 atoms): 141 s on 8 vCPUs (AMD EPYC)."]}